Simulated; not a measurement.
{"series": "Au through openings in monolayer 1T-HfS₂", "what_changes": "the opening", "about": "These values are gathered from the members' own records, and the series may have further members that aren't given here. A pair of members is compared in the methods that have both. The methods disagree on it if two put it in opposite orders, each by more than any stated margin, and it's otherwise too close to tell if one is within that margin. Signs are counted likewise. A percentage is null where the mean size is within the margin. Agreement between methods doesn't show that they're right.", "quantities": [{"quantity": "the barrier for one neutral atom to pass through, from where it lands on the upper face (0 where it falls into the opening; a low one can hide a deep trap, as it leaves out the energy to get away), in eV", "methods_and_checks": ["Plane-wave PAW DFT in our DFT code, on a neutral, free-standing sheet. r²SCAN+rVV10 (in TaS₂ and NbS₂, rev-vdW-DF2) relaxed the minima and paths, which the learned potential PET-MAD-S 1.6 proposed, and the other functionals are single points at its structures. The barriers are unchecked, as we found no measured one for a metal's passage through a known opening. Against related measurements, mostly on supported sheets or bulk crystals, r²SCAN+rVV10 missed two of our marks. Taking a top under the free atom's energy plus 0.3 eV as passable, it gave 4 of 5 reported outcomes (3 of them inferred with DFT's help), but not the only one that was blocked, Au at bilayer silica. For K on graphene it gave a binding 46% (0.46 eV) stronger, and a height just over 7% lower, than those on graphite, against marks of 25% and 7%. It met our marks on 6 bond lengths in graphene's holes (1.2% off on average; 4 are EXAFS fits of N-doped carbon powders) and on adatoms' sites and magnetism (5 of 6 right, but not Co's site). The search can miss a lower path or minimum. A second one, with other random starts and twice the effort, moved 5 of 58 random cases' barriers by over 0.1 eV: one down by 0.4 eV (53%), and four up by 8 to 14%. Another learned potential led DFT to a barrier over 0.1 eV lower in 2 of 27 (by 4 to 5%), and to such a deeper minimum in 1 of 28 (by 7% of its binding). Cells about twice as large moved 10 barriers by 0.05 eV on average (1.5% of their mean, but 45% of the smallest), and their binding energies by up to 7%, though the cases that depend most on the k-mesh weren't among them. In 4 cases VASP, on the same structures, differed by up to 0.02 eV in the barrier (at most 8%) and up to 0.13 eV in the binding energy (29% of that one)."], "members": [{"member": "no defect", "note": "The finer k-mesh moved r²SCAN+rVV10's binding energy from 1.49 to 1.24 eV, so it probably depends on the cell's size too. On that mesh the guest leaves a band partly filled, which at this coverage costs an energy that a lone atom wouldn't pay.", "r²SCAN+rVV10": 2.51, "HSE06+rVV10": 2.53, "rev-vdW-DF2": 2.34, "RPBE": 2.5}, {"member": "one S vacancy in the upper face", "r²SCAN+rVV10": 4.05, "HSE06+rVV10": 4.02, "rev-vdW-DF2": 3.63, "RPBE": 3.48}, {"member": "two S vacancies, one in each face and as close as they can be", "note": "In r²SCAN+rVV10 the opening holds the atom 3.4 eV more tightly than the perfect sheet does, so getting away costs more than passing.", "r²SCAN+rVV10": 1.41, "HSE06+rVV10": 1.39, "rev-vdW-DF2": 1.42, "RPBE": 1.63}], "agreement": {"margin": 0.1, "all methods": {"on_each_member's_sign": {"agree": 3, "disagree": 0}, "on_each_pair's_order": {"agree": 3, "disagree": 0}}, "HSE06+rVV10 against r²SCAN+rVV10": {"on_each_member's_sign": {"agree": 3, "disagree": 0}, "on_each_pair's_order": {"agree": 3, "disagree": 0}, "mean_difference": -0.01, "mean_absolute_difference_as_percent_of_the_mean_size": 0.9, "mean_absolute_difference_in_changes_between_members_as_percent_of_their_mean_size": 1.9}, "rev-vdW-DF2 against r²SCAN+rVV10": {"on_each_member's_sign": {"agree": 3, "disagree": 0}, "on_each_pair's_order": {"agree": 3, "disagree": 0}, "mean_difference": -0.193, "mean_absolute_difference_as_percent_of_the_mean_size": 7.5, "mean_absolute_difference_in_changes_between_members_as_percent_of_their_mean_size": 16.3}, "RPBE against r²SCAN+rVV10": {"on_each_member's_sign": {"agree": 3, "disagree": 0}, "on_each_pair's_order": {"agree": 3, "disagree": 0}, "mean_difference": -0.12, "mean_absolute_difference_as_percent_of_the_mean_size": 10.0, "mean_absolute_difference_in_changes_between_members_as_percent_of_their_mean_size": 29.9}}}, {"quantity": "the atom's binding energy in the deepest minimum that was found at the opening with the sheet's atoms in their places, from the free atom (positive where it binds), in eV", "methods_and_checks": ["Plane-wave PAW DFT in our DFT code, on a neutral, free-standing sheet. r²SCAN+rVV10 (in TaS₂ and NbS₂, rev-vdW-DF2) relaxed the minima and paths, which the learned potential PET-MAD-S 1.6 proposed, and the other functionals are single points at its structures. The barriers are unchecked, as we found no measured one for a metal's passage through a known opening. Against related measurements, mostly on supported sheets or bulk crystals, r²SCAN+rVV10 missed two of our marks. Taking a top under the free atom's energy plus 0.3 eV as passable, it gave 4 of 5 reported outcomes (3 of them inferred with DFT's help), but not the only one that was blocked, Au at bilayer silica. For K on graphene it gave a binding 46% (0.46 eV) stronger, and a height just over 7% lower, than those on graphite, against marks of 25% and 7%. It met our marks on 6 bond lengths in graphene's holes (1.2% off on average; 4 are EXAFS fits of N-doped carbon powders) and on adatoms' sites and magnetism (5 of 6 right, but not Co's site). The search can miss a lower path or minimum. A second one, with other random starts and twice the effort, moved 5 of 58 random cases' barriers by over 0.1 eV: one down by 0.4 eV (53%), and four up by 8 to 14%. Another learned potential led DFT to a barrier over 0.1 eV lower in 2 of 27 (by 4 to 5%), and to such a deeper minimum in 1 of 28 (by 7% of its binding). Cells about twice as large moved 10 barriers by 0.05 eV on average (1.5% of their mean, but 45% of the smallest), and their binding energies by up to 7%, though the cases that depend most on the k-mesh weren't among them. In 4 cases VASP, on the same structures, differed by up to 0.02 eV in the barrier (at most 8%) and up to 0.13 eV in the binding energy (29% of that one)."], "members": [{"member": "no defect", "note": "The finer k-mesh moved r²SCAN+rVV10's binding energy from 1.49 to 1.24 eV, so it probably depends on the cell's size too. On that mesh the guest leaves a band partly filled, which at this coverage costs an energy that a lone atom wouldn't pay.", "r²SCAN+rVV10": 1.24, "HSE06+rVV10": 1.01, "rev-vdW-DF2": 1.18, "RPBE": 0.33}, {"member": "one S vacancy in the upper face", "r²SCAN+rVV10": 4.75, "HSE06+rVV10": 4.51, "rev-vdW-DF2": 4.27, "RPBE": 3.36}, {"member": "two S vacancies, one in each face and as close as they can be", "r²SCAN+rVV10": 4.64, "HSE06+rVV10": 4.3, "rev-vdW-DF2": 4.34, "RPBE": 3.39}], "agreement": {"margin": 0.1, "all methods": {"on_each_member's_sign": {"agree": 3, "disagree": 0}, "on_each_pair's_order": {"agree": 2, "disagree": 0, "too_close_to_tell": 1}}, "HSE06+rVV10 against r²SCAN+rVV10": {"on_each_member's_sign": {"agree": 3, "disagree": 0}, "on_each_pair's_order": {"agree": 3, "disagree": 0}, "mean_difference": -0.27, "mean_absolute_difference_as_percent_of_the_mean_size": 7.6, "mean_absolute_difference_in_changes_between_members_as_percent_of_their_mean_size": 3.1}, "rev-vdW-DF2 against r²SCAN+rVV10": {"on_each_member's_sign": {"agree": 3, "disagree": 0}, "on_each_pair's_order": {"agree": 2, "disagree": 0, "too_close_to_tell": 1}, "mean_difference": -0.28, "mean_absolute_difference_as_percent_of_the_mean_size": 7.9, "mean_absolute_difference_in_changes_between_members_as_percent_of_their_mean_size": 12.0}, "RPBE against r²SCAN+rVV10": {"on_each_member's_sign": {"agree": 3, "disagree": 0}, "on_each_pair's_order": {"agree": 2, "disagree": 0, "too_close_to_tell": 1}, "mean_difference": -1.18, "mean_absolute_difference_as_percent_of_the_mean_size": 33.4, "mean_absolute_difference_in_changes_between_members_as_percent_of_their_mean_size": 13.7}}}]}